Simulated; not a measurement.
{"material": "amorphous SiO₂/largely crystalline HfO₂ with an oxide layer of 50% Li and 50% Sc", "family": "dipole layers between amorphous silica and largely crystalline hafnia", "design": {"dopant": "Sc", "codopant": "Li", "share": 50}, "added_cations_1e14_per_cm2": {"Li": 3.63, "Sc": 3.63}, "method": "Learned potentials made this structure. NEP89 quenched the two films, and PET-MAD relaxed them, and then, with every mass set to 25 u, melted the middle of the stack at 5000 K, held it at 3200 K for 4.5 ps, cooled it to 1400 K in 9 ps and then to 100 K, and relaxed it. r²SCAN at 500 eV (PAW, Γ point, dipole correction) then relaxed it for up to 12 steps, towards 0.12 eV/Å. Atoms tagged 0 stayed where the potentials put them, and those tagged 2 moved as one body. The undoped stacks' and crystalline oxides' values were calculated beforehand in the DFT code, with the same PAW files. A threshold shift is the vacuum step of a blank, which is the same stack with a layer of HfO₂, less this stack's.", "check_against_measurements": "This method missed its check: for six elements, differences between mean shifts were 0.32 V off, where 0.25 was allowed and predicting no change gives 0.44. That supports a large change's direction, and not its size. The other quantities are unchecked. No measured shift was compared for Li. Measured with Sc alone, in other stacks: −0.05 V for a whole film of its oxide, with fixed charge taken out (Adachi et al., ECS Transactions 11(4), 157, 2007).", "limits": "There is no silicon channel, gate metal or fixed charge, and the layer was put at the interface by hand. The potentials have no explicit long-range electrostatics. PET-MAD's energies favour large dipoles more than r²SCAN's do, so it probably exaggerates differences between layers. The slab's free faces can set its gap. The melt's height is fixed by an assumed volume for each oxide, which the added thickness mostly repeats.", "note": "This is one small glass. Its step scatters from glass to glass by 0.6 to 1.2 V, depending on the layer, so only the mean of many is a prediction. A state's shares are as the DFT code divides it among the atoms, and another division would give other shares.", "zero_of_the_shifts": "The blank only adds HfO₂ to HfO₂, which should shift nothing, yet its vacuum step lies 0.26 ± 0.05 V from that of the stack with no layer, for an unknown cause. So the zero of these shifts is unsure by about that much, and those from the blank were mostly more negative than the measured ones.", "threshold_shift_of_all_cells_V": {"mean": -0.654, "standard_error": 0.082, "cells": 128, "mean_from_the_stack_with_no_layer": -0.389}, "r2SCAN": {"vacuum_step_hafnia_less_silica_eV": -2.035, "slab_gap_eV": 3.869, "highest_filled_state_shares": {"Si": 0.03, "O": 0.92, "Hf": 0.0, "Li": 0.03, "Sc": 0.02}, "lowest_empty_state_shares": {"Si": 0.0, "O": 0.4, "Hf": 0.6, "Li": 0.0, "Sc": 0.0}, "threshold_shift_V": 0.24, "largest_force_left_eV_per_angstrom": 0.087, "dopants": {"Li": {"effective_coordination_number": 2.71, "oxygen_bond_angstrom": 1.903, "share_of_its_oxygens_on_Si": 0.82, "share_of_its_oxygens_on_Hf": 0.27}, "Sc": {"effective_coordination_number": 4.96, "oxygen_bond_angstrom": 2.079, "share_of_its_oxygens_on_Si": 0.4, "share_of_its_oxygens_on_Hf": 0.8}}, "Si_O_Si_bridges": 40, "oxygens_on_one_Si": 16, "O_O_bonds": 0}, "structure_from_the_learned_potentials": {"cell_angstrom": [10.5, 10.5, 28.0], "elements": "Si O O Si O O Si O O O O O O O O O O O Si Si O Si O O O O Si Si O O Si O O Si Si O Si O Si Si O O O O Si Si O O O O O O O Si Si O O O Si Si Si O O Si O O O Si O O O Si O O O O Hf O O O O Hf O O O O Hf O O O O O O Hf O Hf O O Hf O O O O Hf Hf Hf Hf Hf O Hf Hf Hf Hf O Hf Hf Hf O Hf O O O O Hf O Hf O O O O O O O O O O Hf O O Hf O Hf O O Li Li Sc O Li Li O O O Sc O O Sc O O Sc", "tags": "0010011010001101100100001001101110110010011110000110110111001001011101011112112111121122221212222122122211212111212211221112211122121222112221121111111111111111", "positions_angstrom": [[9.808, 4.388, 6.181], [6.827, 3.411, 7.975], [0.426, 5.942, 9.589], [0.954, 9.727, 6.628], [6.502, 7.398, 5.632], [4.831, 6.604, 10.093], [2.991, 4.482, 9.291], [2.878, 5.903, 8.537], [8.741, 7.445, 9.969], [0.759, 0.532, 5.643], [5.803, 4.938, 6.184], [9.678, 7.114, 7.636], [0.523, 3.558, 12.718], [5.931, 2.287, 13.363], [9.866, 4.404, 7.796], [3.031, 8.328, 9.523], [7.893, 0.125, 13.426], [4.779, 7.23, 7.47], [6.358, 0.833, 6.616], [8.404, 1.014, 14.716], [8.28, 4.0, 5.787], [10.03, 7.358, 6.073], [0.396, 3.266, 5.688], [7.738, 0.859, 7.515], [6.251, 4.11, 10.624], [0.888, 8.255, 5.947], [6.811, 3.658, 6.378], [10.179, 6.922, 10.623], [2.452, 9.763, 11.888], [4.859, 0.7, 7.333], [0.113, 4.402, 9.208], [3.008, 7.215, 11.901], [7.502, 2.083, 15.621], [3.263, 0.778, 7.767], [5.836, 3.337, 9.297], [3.104, 4.796, 10.901], [3.914, 7.117, 8.813], [10.159, 9.804, 7.65], [4.469, 1.085, 10.538], [6.037, 6.415, 6.828], [4.265, 3.652, 8.794], [2.181, 9.355, 14.547], [5.755, 1.744, 9.693], [1.586, 3.669, 9.17], [4.046, 6.043, 11.428], [0.844, 1.93, 6.493], [7.196, 6.24, 7.986], [6.655, 10.052, 5.635], [10.175, 5.834, 5.506], [1.638, 1.286, 13.405], [2.362, 5.815, 15.014], [2.39, 1.992, 7.056], [0.688, 8.16, 10.904], [2.558, 10.424, 13.393], [7.415, 8.677, 6.03], [6.117, 10.392, 15.292], [9.687, 1.774, 14.075], [3.365, 0.701, 9.368], [9.21, 0.554, 8.162], [8.287, 7.394, 8.405], [0.636, 2.461, 13.97], [6.299, 2.237, 5.772], [8.869, 8.301, 5.385], [2.311, 8.395, 11.018], [10.222, 1.77, 7.693], [9.782, 3.793, 10.458], [5.331, 10.377, 11.276], [9.722, 4.362, 12.02], [7.6, 8.695, 7.672], [8.891, 0.434, 9.731], [2.43, 9.941, 7.296], [0.919, 6.134, 15.67], [6.286, 0.531, 18.352], [9.74, 5.377, 18.92], [7.741, 3.439, 17.786], [6.15, 9.081, 22.603], [6.189, 4.585, 16.992], [5.893, 8.091, 18.662], [2.652, 9.083, 22.605], [6.072, 5.562, 18.869], [5.539, 8.143, 13.681], [7.772, 7.141, 18.526], [7.893, 5.845, 17.025], [4.396, 6.678, 20.601], [2.577, 8.014, 18.268], [4.229, 5.348, 16.966], [4.395, 2.68, 22.177], [9.648, 6.642, 22.562], [0.898, 9.402, 20.792], [2.648, 3.828, 22.615], [3.77, 3.046, 14.859], [6.146, 1.387, 22.548], [6.062, 5.108, 15.057], [2.649, 0.018, 21.072], [0.891, 1.432, 20.592], [6.15, 0.018, 21.075], [4.394, 1.427, 20.592], [4.882, 5.562, 12.703], [9.65, 0.022, 21.078], [9.65, 9.085, 22.61], [9.75, 7.902, 18.632], [4.399, 9.4, 20.786], [7.899, 1.431, 20.596], [4.4, 7.934, 22.182], [0.952, 1.298, 18.419], [8.172, 1.504, 17.698], [0.896, 2.68, 22.182], [2.793, 3.917, 16.235], [6.143, 3.829, 22.605], [0.982, 6.728, 18.564], [5.904, 9.379, 16.997], [9.488, 4.506, 17.136], [7.901, 7.934, 22.182], [4.046, 0.063, 16.936], [6.147, 5.268, 21.081], [2.647, 5.269, 21.088], [4.265, 6.765, 18.445], [1.085, 5.221, 17.121], [0.899, 7.936, 22.187], [9.646, 1.389, 22.553], [2.542, 2.571, 17.83], [2.66, 0.33, 19.071], [4.076, 0.401, 13.734], [9.648, 5.272, 21.088], [7.902, 6.68, 20.6], [2.608, 9.125, 16.482], [9.58, 0.265, 18.762], [8.936, 0.265, 16.099], [7.899, 4.154, 20.795], [7.902, 9.403, 20.79], [2.66, 5.596, 19.088], [2.649, 6.641, 22.558], [10.049, 2.566, 17.629], [2.644, 1.387, 22.543], [0.898, 4.155, 20.8], [6.152, 6.638, 22.553], [5.872, 9.993, 13.249], [1.078, 10.331, 17.042], [4.394, 4.151, 20.79], [7.897, 2.682, 22.182], [9.646, 3.831, 22.614], [4.243, 1.449, 18.394], [4.46, 7.972, 16.406], [0.894, 6.683, 20.604], [3.994, 2.29, 13.143], [9.064, 0.47, 11.574], [4.759, 6.522, 14.571], [9.938, 5.999, 11.942], [7.014, 0.365, 9.687], [2.112, 3.072, 11.449], [5.148, 2.791, 17.143], [9.977, 5.527, 15.331], [3.675, 2.114, 11.432], [5.384, 1.855, 15.191], [7.799, 8.651, 17.098], [1.108, 3.141, 15.331], [9.799, 9.23, 17.146], [0.818, 7.659, 16.36], [8.362, 4.031, 12.735], [6.418, 4.041, 12.651]]}, "structure_after_r2SCAN": {"cell_angstrom": [10.5, 10.5, 28.0], "elements": "Si O O Si O O Si O O O O O O O O O O O Si Si O Si O O O O Si Si O O Si O O Si Si O Si O Si Si O O O O Si Si O O O O O O O Si Si O O O Si Si Si O O Si O O O Si O O O Si O O O O Hf O O O O Hf O O O O Hf O O O O O O Hf O Hf O O Hf O O O O Hf Hf Hf Hf Hf O Hf Hf Hf Hf O Hf Hf Hf O Hf O O O O Hf O Hf O O O O O O O O O O Hf O O Hf O Hf O O Li Li Sc O Li Li O O O Sc O O Sc O O Sc", "tags": "0010011010001101100100001001101110110010011110000110110111001001011101011112112111121122221212222122122211212111212211221112211122121222112221121111111111111111", "positions_angstrom": [[9.808, 4.388, 6.181], [6.827, 3.411, 7.975], [0.442, 5.97, 9.567], [0.954, 9.727, 6.628], [6.502, 7.398, 5.632], [4.814, 6.619, 10.094], [2.985, 4.476, 9.272], [2.878, 5.903, 8.537], [8.732, 7.448, 9.968], [0.759, 0.532, 5.643], [5.803, 4.938, 6.184], [9.678, 7.114, 7.636], [0.586, 3.597, 12.609], [5.95, 2.362, 13.198], [9.866, 4.404, 7.796], [3.025, 8.341, 9.464], [7.927, 0.206, 13.189], [4.779, 7.23, 7.47], [6.358, 0.833, 6.616], [8.397, 1.084, 14.502], [8.28, 4.0, 5.787], [10.03, 7.358, 6.073], [0.396, 3.266, 5.688], [7.738, 0.859, 7.515], [6.264, 4.16, 10.6], [0.888, 8.255, 5.947], [6.811, 3.658, 6.378], [10.189, 6.957, 10.591], [2.488, 9.831, 11.74], [4.859, 0.7, 7.333], [0.118, 4.431, 9.195], [2.954, 7.25, 11.846], [7.532, 2.187, 15.407], [3.263, 0.778, 7.767], [5.844, 3.365, 9.295], [3.064, 4.798, 10.878], [3.914, 7.117, 8.813], [10.159, 9.804, 7.65], [4.479, 1.092, 10.473], [6.037, 6.415, 6.828], [4.265, 3.652, 8.794], [2.268, 9.377, 14.342], [5.769, 1.771, 9.676], [1.576, 3.669, 9.156], [3.974, 6.061, 11.389], [0.844, 1.93, 6.493], [7.196, 6.24, 7.986], [6.655, 10.052, 5.635], [10.175, 5.834, 5.506], [1.713, 1.333, 13.306], [2.453, 5.885, 14.722], [2.39, 1.992, 7.056], [0.676, 8.214, 10.847], [2.64, 10.485, 13.228], [7.415, 8.677, 6.03], [6.268, 10.448, 15.063], [9.738, 1.776, 13.891], [3.359, 0.676, 9.35], [9.21, 0.554, 8.162], [8.287, 7.394, 8.405], [0.678, 2.485, 13.832], [6.299, 2.237, 5.772], [8.869, 8.301, 5.385], [2.295, 8.435, 10.938], [10.222, 1.77, 7.693], [9.76, 3.844, 10.432], [5.34, 10.351, 11.149], [9.758, 4.411, 11.989], [7.6, 8.695, 7.672], [8.886, 0.438, 9.723], [2.43, 9.941, 7.296], [0.996, 6.224, 15.33], [6.346, 0.538, 18.126], [9.791, 5.454, 18.539], [7.842, 3.517, 17.544], [6.232, 9.128, 22.226], [6.31, 4.587, 16.661], [6.026, 8.111, 18.371], [2.733, 9.131, 22.228], [6.146, 5.586, 18.508], [5.578, 8.139, 13.544], [7.899, 7.141, 18.153], [7.986, 5.868, 16.636], [4.478, 6.725, 20.224], [2.648, 8.081, 17.988], [4.371, 5.455, 16.55], [4.476, 2.727, 21.8], [9.73, 6.689, 22.185], [0.98, 9.45, 20.415], [2.73, 3.876, 22.238], [3.763, 3.064, 14.684], [6.227, 1.434, 22.171], [6.183, 5.07, 14.728], [2.73, 0.065, 20.695], [0.972, 1.48, 20.215], [6.232, 0.066, 20.698], [4.476, 1.475, 20.215], [4.823, 5.57, 12.638], [9.731, 0.069, 20.701], [9.732, 9.133, 22.233], [9.834, 7.978, 18.299], [4.481, 9.448, 20.409], [7.98, 1.478, 20.219], [4.482, 7.981, 21.805], [1.02, 1.364, 18.072], [8.24, 1.582, 17.493], [0.977, 2.727, 21.805], [2.839, 4.009, 16.019], [6.225, 3.876, 22.228], [1.059, 6.802, 18.201], [6.025, 9.425, 16.745], [9.578, 4.539, 16.752], [7.983, 7.982, 21.806], [4.168, 0.19, 16.573], [6.228, 5.316, 20.704], [2.729, 5.317, 20.711], [4.367, 6.833, 18.085], [1.134, 5.298, 16.783], [0.981, 7.984, 21.81], [9.728, 1.437, 22.176], [2.618, 2.654, 17.59], [2.732, 0.33, 18.68], [4.167, 0.43, 13.58], [9.73, 5.319, 20.712], [7.983, 6.728, 20.223], [2.709, 9.259, 16.266], [9.676, 0.301, 18.462], [8.918, 0.339, 15.891], [7.981, 4.202, 20.418], [7.984, 9.45, 20.413], [2.759, 5.631, 18.69], [2.73, 6.688, 22.181], [10.098, 2.621, 17.366], [2.726, 1.434, 22.166], [0.979, 4.203, 20.423], [6.233, 6.686, 22.176], [5.936, 9.958, 13.067], [1.111, 10.431, 16.679], [4.475, 4.199, 20.413], [7.978, 2.73, 21.805], [9.727, 3.878, 22.237], [4.308, 1.514, 18.088], [4.53, 8.061, 16.202], [0.976, 6.73, 20.227], [4.043, 2.419, 12.982], [9.025, 0.624, 11.54], [4.776, 6.52, 14.44], [9.974, 6.044, 11.92], [7.017, 0.375, 9.64], [2.074, 3.022, 11.316], [5.235, 2.85, 16.904], [10.075, 5.6, 14.959], [3.652, 2.109, 11.342], [5.393, 1.854, 14.975], [7.884, 8.636, 16.736], [1.104, 3.191, 15.202], [9.861, 9.288, 16.803], [0.894, 7.725, 16.062], [8.427, 4.046, 12.735], [6.472, 4.158, 12.639]]}, "run_times": ["melt and quench of 2 cells with the learned potential PET-MAD, 64 runs (160 atoms): 2,253 to 5,041 s each on 4 vCPUs (AMD EPYC, Intel Xeon).", "r²SCAN relaxation, 128 runs (160 atoms): 98 to 742 s each on 16 vCPUs (AMD EPYC, Intel Xeon).", "HSE06 single point, 4 runs (160 atoms): 437 to 565 s each on 16 vCPUs (AMD EPYC)."]}